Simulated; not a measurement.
{"formula": "Cu2GeS3", "space_group": "Fdd2", "property": "elastic stiffness", "method": {"name": "r²SCAN, from the stresses under strains of about 1% with the atoms relaxed, at 0 K", "program": "dft", "known_error": "In our tests of r²SCAN on semiconductors and insulators without moments, the bulk modulus was typically 6% from the measured one (167 crystals), and the shear modulus 4%, mostly too high (57). The strained cells have tetrahedra with Blöchl's correction."}, "notes": ["The constants are the independent ones, in Voigt's notation, with x along a and y in the plane of a and b.", "The first three moduli are a polycrystal's, as Hill's means of Reuss's and Voigt's bounds, and they give the sound speeds and the Debye temperature. The hydrostatic bulk modulus is a single crystal's, in the limit of zero pressure. The minimum conductivity is Cahill's estimate of what vibrations alone would carry in the same solid fully disordered, at high temperature, and isn't the crystal's.", "An elastically stable crystal can still have unstable vibrations.", "The remaining notes are on the crystal's structure and ground state.", "r²SCAN puts Cu's and Ag's filled d levels too high, so such a compound's gap is typically 0.6 to 1.1 eV too narrow, and can close."], "values": {"bulk_modulus_GPa": 82.1, "shear_modulus_GPa": 36.6, "young_modulus_GPa": 95.7, "poisson_ratio": 0.31, "elastically_stable": true, "elastic_constants_GPa": {"C11": 138, "C12": 38.7, "C13": 66.7, "C22": 144, "C23": 66.7, "C33": 113, "C44": 49.2, "C55": 50.1, "C66": 22.7}, "density_g_per_cm3": 4.48, "hydrostatic_bulk_modulus_GPa": 82.1, "bulk_modulus_bounds_GPa": [82.1, 82.1], "shear_modulus_bounds_GPa": [34.0, 39.3], "universal_anisotropy_index": 0.77, "bulk_over_shear_modulus": 2.24, "young_moduli_along_x_y_z_GPa": [98.9, 105, 63.3], "linear_compressibilities_along_x_y_z_per_TPa": [4.16, 3.94, 4.07], "longitudinal_sound_speed_km_per_s": 5.41, "transverse_sound_speed_km_per_s": 2.86, "mean_sound_speed_km_per_s": 3.2, "debye_temperature_K": 361, "minimum_lattice_thermal_conductivity_W_per_m_K": 0.89}, "measured": ["Measured on Cu2GeS3 (Cc): Debye temperature 254 K (300 K).", "Measured on Cu2GeS3 (β, cubic, F-43m): density 4.36 g/cm³ (calculated from X-ray cell).", "Measured on Cu2GeS3 (β, cubic, F-43m): density 4.45 g/cm³ (experimental).", "Measured on Cu2GeS3 (tetragonal): density 4.45 g/cm³.", "Measured on Cu2GeS3 (high-temperature cubic, F-43m): longitudinal speed of sound 5.66 km/s (polycrystal, ultrasonic)."], "structure": {"cell": {"a": 7.46, "b": 22.419, "c": 10.493}, "sites": [["Cu", "8a", 0, 0, 0], ["Cu", "8a", 0, 0, 0.4964], ["Cu", "16b", 0.0048, 0.1687, 0.4957], ["Ge", "16b", 0.0166, 0.3321, 0.4968], ["S", "16b", 0.0001, 0.4159, 0.8758], ["S", "16b", -0.0018, 0.0827, 0.8687], ["S", "16b", 0.0027, 0.2474, 0.8731]], "relaxed_in": "r²SCAN", "starting_structure": "a calculated one from the Materials Project"}, "ground_state": {"method": "r²SCAN", "program": "dft", "energy_above_hull_meV_per_atom": 12, "magnetic_order": "none"}, "run_times": {"this_property": ["r²SCAN relaxation in a fixed cell for the elastic constants, 6 runs (24 atoms, 9×9×9 k-mesh): from 2.0 min (5 steps) to 3.8 min (6 steps) on 16 vCPUs, summing to 18 min."]}}